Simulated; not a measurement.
{"formula": "Y4HfN5", "space_group": "I4", "property": "relaxed structure and formation energy", "method": {"name": "r²SCAN", "program": "dft", "known_error": "On compounds other than oxides and halides in our tests, it missed measured formation enthalpies by 0.06 eV per atom and volumes by 1.6% on average. Its competing phases and elements may have used any of our builds. Put on one zero, their energies agreed within 0.13 meV per atom in nine of ten, but about one magnetic run in fifty ended in another state."}, "notes": ["The values with spin–orbit coupling rest on a further run, with no atom moved. All the others leave it out.", "The hull is built from a list of measured and predicted phases of these elements, in the same method. Most of those were relaxed by a learned potential and then loosely by DFT, which in a few left the potential's cell as it was.", "In our tests the cohesive energies of 22 transition metals missed by 0.4 eV per atom on average, and a compound carries its elements' errors in proportion.", "The states at the Fermi level are averaged over about 0.1 eV.", "A label such as N1 counts that element's sites, in the structure's order.", "The formation energy is relative to hcp Y (ferromagnetic in r²SCAN, unlike the real metal; the moments lower that metal by about 40 meV per Y atom), hcp Hf and N₂ molecules.", "Our list of phases has no other structure of this formula, so none was compared."], "structure": {"cell": {"a": 7.597, "c": 4.814}, "sites": [["Y", "8c", 0.1005, 0.2993, 0], ["Hf", "2a", 0, 0, 0.5067], ["N", "2a", 0, 0, -0.0091], ["N", "8c", 0.0942, 0.2839, 0.5002]], "relaxed_in": "r²SCAN", "before_relaxation": {"source": "a calculated one from the Alexandria database", "space_group": "I4", "cell": {"a": 7.629, "c": 4.845}, "sites": [["Y", "8c", 0.1006, 0.2994, 0], ["Hf", "2a", 0, 0, 0.4863], ["N", "2a", 0, 0, 0.0185], ["N", "8c", 0.0941, 0.2834, 0.4996]]}}, "values": {"formation_energy_eV_per_atom": -1.968, "energy_above_hull_meV_per_atom": 12, "cohesive_energy_eV_per_atom": 6.65, "band_gap_eV": 0.0, "states_at_fermi_level_per_eV_per_atom": 0.14, "unenhanced_sommerfeld_coefficient_mJ_per_K2_per_mol_of_atoms": 0.33, "density_g_per_cm3": 7.22, "volume_Å3_per_atom": 13.89, "magnetic_order": "none", "formation_energy_with_spin_orbit_eV_per_atom": -1.966, "band_gap_with_spin_orbit_eV": 0.0, "states_at_fermi_level_with_spin_orbit_per_eV_per_atom": 0.14, "dimensions_of_bonding": 3, "is_polar": true, "nearest_neighbours_Å": {"Hf–N": 2.27, "Y–N": 2.4}, "neighbours": {"Y": "6 N (2 at 2.40, 3 at 2.41 and 1 at 2.54 Å), 3 Hf (1 at 3.38, 1 at 3.40 and 1 at 3.42 Å) and 9 Y (4 at 3.39 and 5 at 3.41 Å) [YN₆ octahedron, angles 84 to 93°]", "Hf": "6 N (4 at 2.27, 1 at 2.33 and 1 at 2.48 Å) and 12 Y (4 at 3.38, 4 at 3.40 and 4 at 3.42 Å) [HfN₆ octahedron]", "N1": "2 Hf at 2.33 and 2.48 Å and 4 Y at 2.40 Å", "N2": "1 Hf at 2.27 Å and 5 Y (1 at 2.40, 3 at 2.41 and 1 at 2.54 Å)"}, "lowest_mixture_of_other_formulas": [{"formula": "Y5HfN6", "space_group": "C2/m", "share_of_atoms": 0.9, "formation_energy_eV_per_atom": -1.98, "structure_is_from": "Alexandria"}, {"formula": "YHfN2", "space_group": "R-3m", "share_of_atoms": 0.1, "formation_energy_eV_per_atom": -1.979, "structure_is_from": "Alexandria"}], "energy_above_that_mixture_meV_per_atom": 12}, "notes_on_the_results": {"notes": ["DFT reaches this structure both by itself and after a learned potential has taken the relaxation's first steps. No distortion of lower symmetry was looked for, except any that an order of spins or orbitals brings, so the crystal may be unstable against one.", "Through its 6 N, Y shares edges with 9 Y and 3 Hf, and corners with 5 Y (Y–N–Y 174 to 178°) and 1 Hf. Through its 6 N, Hf shares edges with 12 Y, and corners with 4 Y and 2 Hf (Hf–N–Hf 180°).", "The relaxed crystal is itself among the listed phases, one from Alexandria.", "No lower state came from starting with parallel spins."]}, "run_times": {"relaxation_and_ground_state": ["The learned potential PET-MAD, first guess at the structure, which DFT may not use (10 atoms): 17 s on 4 vCPUs (AMD EPYC).", "r²SCAN single point, 8 runs (10 atoms): from 9 s (256 k-points, light settings) to 18 s (256 k-points, spin-polarised, light settings) on 4 vCPUs (AMD EPYC), summing to 1.8 min.", "r²SCAN relaxation, 4 runs (10 atoms): from 7 s (640 k-points, 3 steps) to 15 s (640 k-points, 4 steps) on 16 vCPUs (AMD EPYC), summing to 48 s.", "r²SCAN relaxation (10 atoms, 96 k-points, 5 steps): 12 s on 4 vCPUs (AMD EPYC).", "r²SCAN single point with band energies (10 atoms, 320 k-points, bands at 201 k-points): 13 s on 16 vCPUs (AMD EPYC).", "r²SCAN single point with density of states (10 atoms, 192 k-points, 1,536-point k-mesh for the density of states): 12 s on 16 vCPUs (AMD EPYC).", "r²SCAN+SOC single point with density of states (10 atoms, 192 k-points, 1,536-point k-mesh for the density of states): 42 s on 16 vCPUs (AMD EPYC).", "Together these used 40 vCPU-minutes."]}}